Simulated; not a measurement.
{"formula": "KV2IO8", "space_group": "C2/m", "property": "spin–orbit splittings at the band edges", "method": {"name": "r²SCAN with spin–orbit coupling", "program": "dft", "known_error": "In our tests on 11 semiconductors with no atom heavier than tellurium, r²SCAN's split-off energies were typically 5% under the measured ones (in Carrier and Wei, arXiv:cond-mat/0403409), while its gaps are usually too narrow, and its spin splittings have had only one test against measurement (Sakano et al., arXiv:1205.3005)."}, "notes": ["The bands, and so the gap, were made self-consistent with spin–orbit coupling, with no atom moved.", "The crystal has an inversion, which with time reversal keeps every level twofold, so no band's spins are split.", "Coordinates of k are in the reciprocal axes of the conventional cell.", "The remaining notes are on the crystal's structure and ground state.", "The gap in r²SCAN is typically 20 to 30% too narrow, by our tests."], "values": {"r²SCAN_gap_without_the_coupling_eV": 1.79, "r²SCAN_gap_with_the_coupling_eV": 1.73, "valence_top_at": "Γ", "conduction_bottom_at": "zone-boundary point k = (1, 0, 0)", "valence_spin_splitting_meV": 0, "valence_spin_splitting_coefficient_α_eV_Å": 0, "conduction_spin_splitting_meV": 0, "conduction_spin_splitting_coefficient_α_eV_Å": 0}, "structure": {"cell": {"a": 8.817, "b": 5.753, "c": 7.861, "beta": 93.41}, "sites": [["K", "2a", 0, 0, 0], ["V", "4i", 0.3732, 0, 0.7087], ["I", "2c", 0, 0, 0.5], ["O", "4i", 0.2319, 0, 0.545], ["O", "4i", 0.3039, 0, 0.8934], ["O", "8j", 0.0161, 0.2459, 0.3101]], "relaxed_in": "r²SCAN", "starting_structure": "a calculated one from the Alexandria database"}, "ground_state": {"method": "r²SCAN", "program": "dft", "energy_above_hull_meV_per_atom": 78, "magnetic_order": "none"}, "notes_on_the_results": {"notes": ["Without the coupling, neither edge is a threefold level that lies clear of the other bands, so no split-off energy is given."]}, "run_times": {"this_property": ["r²SCAN+SOC single point with band energies (12 atoms, 48 k-points, with a search for the band edges over many further k-points): 10 s on 16 vCPUs (Intel Xeon)."]}}